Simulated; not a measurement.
{"formula": "CaAg2ZnF8", "space_group": "P-1", "property": "altermagnetism and spin splitting", "method": {"name": "r²SCAN", "program": "dft", "known_error": "Its classing of a given order agreed with a second analysis for all 137 antiferromagnets in our tests, so it is as sure as the calculated order and structure."}, "notes": ["These values belong to the calculated collinear order, which may well not be the real one, and another order would have others.", "The remaining notes are on the crystal's structure and ground state.", "r²SCAN can choose the wrong magnetic order, or give one to a crystal that really has none."], "caution": "The crystal's structure or ground state is in some doubt; see the notes after the results.", "values": {"is_altermagnet": false, "largest_spin_moment_within_a_sphere_μB": 0.57}, "structure": {"cell": {"a": 4.953, "b": 4.991, "c": 6.961, "alpha": 85.97, "beta": 86.69, "gamma": 87.41}, "sites": [["Ag", "2i", 0.4889, 0.4889, 0.2632], ["Ca", "1a", 0, 0, 0], ["Zn", "1b", 0, 0, 0.5], ["F", "2i", 0.1821, 0.8012, 0.732], ["F", "2i", 0.1847, 0.8038, 0.2732], ["F", "2i", 0.2843, 0.267, 0.4855], ["F", "2i", 0.3189, 0.2993, 0.9709]], "relaxed_in": "r²SCAN", "starting_structure": "a calculated one from the Alexandria database"}, "ground_state": {"method": "r²SCAN", "program": "dft", "energy_above_hull_meV_per_atom": 57, "magnetic_order": "antiferromagnetic"}, "notes_on_the_results": {"notes": ["In the calculated order, spins are parallel out to 3.65 Å, and opposed in all of the Ag–Ag pairs at 4.95 Å and in none at 4.99 Å. The real crystal's pattern can be another.", "It isn't an altermagnet, since a translation takes one spin's atoms to the other's, which makes the two spins' bands the same at every k-point. None of the orders that were searched is one.", "The remaining notes are on the crystal's structure and ground state.", "Without a U, the gap in r²SCAN of a compound with moments on an open d shell can be several times too narrow."]}}